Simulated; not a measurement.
{"formula": "LiMnFeF6", "space_group": "P321", "property": "barrier to an ion's migration", "of": {"ion": "Li", "charge": 1, "mechanism": "vacancy", "path": "the easiest"}, "method": {"name": "HSE06 in a supercell, on paths from nudged elastic bands in the learned potential PET-OMat", "program": "The DFT code, with UPET 0.3.1 and ASE 3.30 for the paths", "known_error": "In our tests on 21 barriers of charged defects in insulators, nearly all of them vacancies, HSE06 missed the measured one by 0.16 eV on average and was too low in 17, where r²SCAN missed by 0.13 eV; none of those tests was on a magnet."}, "notes": ["The barrier is the least energy, above the lowest form of one isolated vacancy, at which the hops that were found join into an endless path. The energy to make the vacancy, its binding to other defects, and zero-point motion are left out.", "The potential's own figures and the size corrections come from structures that the learned potential PET-OMat relaxed and DFT didn't. The potential was trained on PBE, and has no notion of charge.", "Each energy has its own size correction, for the strain between the defect and its periodic copies, which the potential finds in a cell of 324 atoms. By a sum over point charges, the charge's interaction with its copies makes the barrier too high by about 0.6 eV divided by the static permittivity, which wasn't calculated.", "HSE06 samples the supercell's whole zone with one special k-point.", "To the potential this lattice is squeezed, with a mean pressure of 3.6 GPa, which can shift its own values. PET-OMat learned the oxides and fluorides of Fe and Mn with a Hubbard U. PET-OMat takes no spins as input, and learned mostly from parallel ones.", "The search follows a limited number of forms and hops, and can miss a lower path.", "Fixed settings of the search for hops, unless a run says otherwise: BFGS relaxes the defect's forms to 0.015 eV/Å or for 150 steps, whichever comes first. Each hop is first relaxed halfway along, in up to 5 of the roomiest ways past the atoms in between. Only hops that may bear on a barrier, and a few more, get a band, by one of those ways. Another way gets one only if its middle lies below that band's top, so a lower way can be missed. A band starts with 5 to 9 images between its ends, and has springs of 1 eV/Å² and the improved tangent. FIRE moves it to 0.3 eV/Å or for 25 steps, and then, with its top image climbing and looser limits for the others, to 0.04 eV/Å or for 80 steps. A band that passes a resting place is split there. A top image that hasn't settled is then moved on its own, by BFGS. A hop is given up if its ends relax to other places, if over 0.12 eV/Å is left on its top image, or if an atom jumps over 2.2 Å between images. In a larger cell BFGS relaxes each form and saddle to 0.01 eV/Å or for 110 steps, with a saddle kept from moving along its unstable mode, or along its band if none is found. It counts as lost there if its fastest atom's distance to one of its 4 nearest neighbours changes by over 0.3 Å. Any band still running 120 minutes into the search is stopped, and so is any relaxation at 180 minutes.", "Fixed settings of the denser bands in PET-OMat: up to 12 hops that still have no saddle, and may decide the easiest path or the barrier that was asked for, get such bands from two starts, and keep the lower. Those have 7 to 35 images between their ends, whatever number the run has set, and springs of 5 eV/Å². FIRE moves them whole for up to 250 steps, and only then do their top images climb, by BFGS. They are given up 220 minutes into the search, and in this potential the search's other two limits on time are 180 minutes longer than usual.", "Fixed settings of DFT's correction of a hop: it takes up to 10 quasi-Newton steps, which start from the potential's force constants and move no atom over 0.2 Å. They end once the next is predicted to change the energy by under 0.02 eV, or 0.06 after the last that is allowed, and that change is added. A saddle whose first forces reach 0.15 eV/Å (rms) is also tested by a step off it, if any step is left. HSE06 takes its own such steps after the semilocal functional's, from that one's geometry and force constants wherever it has settled the cell.", "The remaining notes are on the crystal's structure and ground state.", "In our tests on five chlorides and bromides, the gap in r²SCAN with a U was up to 1.5 eV too narrow. We have tested no fluoride, whose gap may be several eV too narrow.", "r²SCAN+U can choose the wrong magnetic order, or give one to a crystal that really has none."], "caution": "The crystal's structure or ground state is in some doubt; see the notes after the results.", "values": {"barrier_eV": 0.46, "path_crosses_the_crystal": "along c", "hops_calculated_in_DFT": [{"between": "two Li sites", "length_Å": 4.72, "direction": "along c", "saddle_above_the_lowest_form_eV": 0.46}], "neighbours_of_the_moving_ion": {"at_the_limiting_saddle": "3 F at 1.79 Å", "nearest_other_atom_there": "F at 2.38 Å", "nearest_F_there_had_they_not_moved": "1.68 to 1.78 Å", "nearest_F_when_it_is_on_its_lattice_site": "6 at 1.97 to 2.15 Å"}, "size_correction_in_the_barrier_eV": -0.04, "by_the_learned_potential_alone": {"barrier_eV": 0.54, "energies_along_the_limiting_hop_without_size_correction_eV": [0.0, 0.16, 0.45, 0.58, 0.45, 0.37, 0.46, 0.57, 0.44, 0.16, 0.0], "limiting_hop_bows_by_Å": 0.4}}, "structure": {"cell": {"a": 8.715, "c": 4.721}, "sites": [["Li", "3e", 0.2959, 0, 0], ["Mn", "3f", 0.6367, 0, 0.5], ["Fe", "1b", 0, 0, 0.5], ["Fe", "2d", "1/3", "2/3", 0.9997], ["F", "6g", 0.0993, 0.8849, 0.7271], ["F", "6g", 0.1213, 0.5415, 0.7697], ["F", "6g", 0.2213, 0.7689, 0.2265]], "relaxed_in": "r²SCAN+U (U = 1.7 eV on Mn and 2.5 eV on Fe)", "starting_structure": "a calculated one from the Materials Project"}, "ground_state": {"method": "r²SCAN+U", "program": "dft", "energy_above_hull_meV_per_atom": 12, "magnetic_order": "ferrimagnetic"}, "notes_on_the_results": {"notes": ["The supercell has 54 atoms and repeats every 8.7 Å, with the crystal's lattice held. The vacancy is made by removing Li⁺, against a uniform background charge, so no polaron goes with it. The lattice is r²SCAN+U's, and HSE06's own could give another barrier. The potential has no notion of charge, so its own energies may be those of another charge.", "In the potential, and before any correction for the cell's size, the limiting hop has a resting place on the way, 0.21 eV below the saddle.", "For comparison, r²SCAN+U by the DFT code puts the limiting saddle 0.50 eV above the same form of the vacancy, with the same correction for the cell's size, where HSE06 has 0.46.", "The supercell's net moment is 0.0 μB with the vacancy at rest, and 0.0 at the saddle. Each was started from one pattern of spins, and other states of the spins or orbitals, which weren't searched, could shift the barrier.", "On the vacancy as r²SCAN+U had relaxed it, HSE06 found forces of 0.13 eV/Å (rms), and took 1 step, which moved atoms by up to 0.02 Å. On the saddle as r²SCAN+U had relaxed it, HSE06 found forces of 0.14 eV/Å (rms), and took 1 step, which moved atoms by up to 0.03 Å.", "Of 3 candidate hops, the potential has a finished band for each. With no correction for the cell's size, it has the limiting hop's top at 0.58 eV. The lowest hops that this calculation left to the potential are one of 4.47 Å along ⟨1 −1 0⟩, with its top at 0.89 eV; one of 5.34 Å in the ab plane, at 1.61 eV.", "HSE06's barrier was sought only for the easiest path. In the semilocal functional, the easiest path takes 0.50 eV, and joining hops into one network in all three directions takes 1.57 eV, by a calculation that rests partly on structures which only the potential relaxed.", "In the supercell the potential has 0.58 eV for the saddle that limits its own easiest path, and on the same structures, with no atom moved, a second potential, MACE-MPA-0, has 0.64 eV.", "The remaining notes are on the crystal's structure and ground state.", "The crystal lies 12 meV per atom above another structure of this formula, one from the Materials Project in space group P321 too but with its atoms arranged differently."]}, "run_times": {"this_property": ["PBEsol+U single point (27 atoms, 9 k-points, spin-polarised): 17 s on 4 vCPUs (Intel Xeon).", "HSE06 single point, 6 runs (spin-polarised): from 17 s (27 atoms, 9 k-points) to 81 s (53 atoms, 1 k-point, charged cell) on 16 vCPUs, summing to 4.6 min.", "r²SCAN+U single point, 5 runs (spin-polarised): from 23 s (27 atoms, 9 k-points) to 30 s (53 atoms, 1 k-point, charged cell) on 4 vCPUs (Intel Xeon), summing to 2.3 min.", "The learned potential PET-OMat, relaxations and nudged elastic bands for a vacancy's hops, then single points of the smaller cell in MACE-MPA-0 (53 atoms, at least 3 paths, minima and saddles relaxed again with 323 atoms): 3.3 min on 16 vCPUs (Intel Xeon).", "The learned potential PET-OMat, finite-difference Hessian to precondition DFT's steps, 2 runs (53 atoms): 28 to 30 s each on 4 vCPUs.", "Together these used 2.3 vCPU-hours."]}}